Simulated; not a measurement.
{"property": "adsorption energy", "adsorbate": "SiCl2", "adsorbate_name": "silicon dichloride", "adsorbate_formula": "Cl2Si", "surface": "Ru(0001), with a quarter layer of O in hcp hollows (2×2)", "series": ["Adsorption of SiCl2 on the metals, nitrides and oxides that meet in selective deposition, changing the surface", "Adsorption of SiCl2 on Ru(0001), changing how the surface is ended"], "definition": "The energy of the slab with one adsorbate, less those of the relaxed clean slab and the free adsorbate, so that a negative one means binding. It has no zero-point, thermal or spin–orbit term.", "method": "Plane-wave PAW DFT, with a dipole correction and Gaussian smearing of 0.2 eV, extrapolated to none. r²SCAN+rVV10 relaxed the slabs at a cutoff of 570 eV with a shifted 2×2 mesh, and their energies are single points with a shifted 3×3 mesh. rev-vdW-DF2 and vdW-DF2 each relaxed the lowest structure and its references again, with no search of its own (so a looser form may be lower in it) and with the slab scaled to its own lattice, at 510 eV (570 for vdW-DF2). The free adsorbate is in a box, at Γ with 0.01 eV of smearing. The DFT code's cutoffs are the middle of a smooth edge, and its single points have its search for lower electronic states. The slab's runs have no spin.", "slab": "The slab was cut from the bulk crystal, with 4 atomic layers. The lowest 2 are held at the bulk's places. Its cell has 64 Ru and 4 O, and one adsorbate on one side, which is 0.99 per nm².", "search": "The learned potential PET-MAD with D3 and another learned potential proposed poses from 208 starts and 24 further moves. DFT took a few steps in 10 trials, and went on to relax 3. The search was for the whole molecule, and didn't look for its reactions, whose products may lie much lower. Starts were put in contact, so a barrier may lie between the gas and a structure here.", "known_errors": "This sort of face wasn't checked against measurements. On others r²SCAN+rVV10 mostly bound small adsorbates too strongly, with mean errors of 23% for atoms, radicals and CO on bare metals, 31% for other molecules there and 41% on bare conducting compounds. Against the RPA on its own structures, on Cu, Ru, Mo and TiN, r²SCAN+rVV10 bound molecules more strongly by 0.42 eV on average (44%, in 38 cases), and atoms and radicals by 0.45 eV (12%, in 17). rev-vdW-DF2 did so by 21% and 13%. In 70 random cases, two searches that were at least as thorough as this one differed by over 0.05 eV in five (by up to 1.2 eV, or about 50%), and in a sixth only one of them found a minimum with the molecule whole. So a lower structure is missed in a few per cent or more. In 25 cases, 1.3 to 2 times the area moved the energy by 0.02 eV on average (1%), and 0.19 at most. On ten metallic faces two more held layers moved CO's and O's energies by 0.06 eV on average (2%), and by 0.13 at most.", "adsorption_energy_eV": {"r²SCAN+rVV10": -3.7, "rev-vdW-DF2": -3.18, "vdW-DF2": -2.29}, "agreement": "The 3 functionals agree on the sign. They span 1.41 eV, or 38% of r²SCAN+rVV10's value.", "in_r²SCAN+rVV10": {"geometry": {"about": "A bond here is a distance within 0.4 Å of the sum of two covalent radii, or 0.3 Å with H.", "binding": "Its Si is bonded to 1 O and 1 Ru of the surface; 1 of its Cl is bonded to 1 Ru of the surface. Within the slab 1 Ru–O bond opened.", "bonds_to_the_surface": {"adsorbate Si (which had bonds to 2 Cl) to surface Ru (which had 1 O among its neighbours)": {"ang": [2.32], "bond_index_ICOBI": [0.64]}, "adsorbate Si (which had bonds to 2 Cl) to surface O (which had bonds to 3 Ru)": {"ang": [1.65], "bond_index_ICOBI": [0.79]}, "adsorbate Cl (which had bonds to 1 Si) to surface Ru": {"ang": [2.55], "bond_index_ICOBI": [0.26]}}, "height_of_its_lowest_Si_over_the_outermost_O_ang": 0.74, "its_most_changed_bonds_free_and_adsorbed_ang": {"Si–Cl": [[2.08, 2.215], [2.079, 2.044]]}, "angles_free_and_adsorbed_deg": {"at its bonded Si": [[101.5], [102.6]]}, "largest_move_in_the_slab_but_for_H_ang": {"O": 1.14}, "shortest_distance_to_its_periodic_images_ang": 7.83}, "parts_of_the_energy_eV": {"straining_the_slab": 1.88, "straining_the_adsorbate": 0.12, "joining_the_two_in_those_shapes": -5.7}, "rVV10's_term_within_the_whole_eV": -0.43, "bader_charges_e": {"net_on_the_adsorbate's_atoms": 0.89, "at_its_closest_bonds_before_and_after": {"surface Ru (which had 1 O among its neighbours)": [0.24, -0.31], "adsorbate Si (which had bonds to 2 Cl)": [1.51, 2.32], "surface O (which had bonds to 3 Ru)": [-0.93, -1.36], "adsorbate Cl (which had bonds to 1 Si)": [-0.76, -0.67]}}, "dipole_of_the_free_adsorbate_debye": 0.78, "work_function_clean_and_covered_eV": [5.29, 5.47], "d_band_centre_of_the_clean_site_from_the_fermi_level_eV": {"Ru": -1.81}, "vibrations": {"about": "Harmonic and unscaled. The slab is fixed but for atoms bonded to the adsorbate (unless 6.5 or more times as heavy as their partner), so some modes are partly the slab's. The zero-point change is with all of it fixed. The adsorbed list has only modes with over 12% of their kinetic energy on the adsorbate, so it may lack the Si–O stretching against the surface, in which mostly the slab's lighter atom moves. Modes against the surface are rough, and those under 100 cm⁻¹ aren't listed.", "free_per_cm": [509, 504, 197], "adsorbed_per_cm": [809, 570, 432, 372, 307, 243, 209, 190, 189, 175, 167, 145, 117], "change_of_zero_point_energy_on_adsorption_eV": 0.07}, "other_relaxed_structures": [{"binding": "Its Si is bonded to 1 O and 1 Ru of the surface; 1 of its Cl is bonded to 1 Ru of the surface. Within the slab 2 Ru–O bonds opened.", "closest_bonds": ["adsorbate Si (which had bonds to 2 Cl) to surface Ru (which had 1 O among its neighbours), 2.35 Å", "adsorbate Si (which had bonds to 2 Cl) to surface O (which had bonds to 3 Ru), 1.63 Å"], "energy_from_the_same_zero_eV": -3.67}, {"binding": "Its Si is bonded to 2 Ru of the surface; 1 of its Cl is bonded to 1 Ru of the surface.", "closest_bonds": ["adsorbate Si (which had bonds to 2 Cl) to surface Ru (which had 1 O among its neighbours), 2.31 Å", "adsorbate Si (which had bonds to 2 Cl) to surface Ru (which had 1 O among its neighbours), 2.31 Å"], "energy_from_the_same_zero_eV": -3.51}], "structure": {"about": "In Å, from the slab's nearest atom, with z along the outward normal.", "cell_ang": [[10.788, 0.0, 0.0], [-5.394, 9.343, 0.0], [0.0, 0.0, 28.0]], "adsorbate": ["Si -1.38 -0.86 0.28", "Cl -2.24 -0.25 2.03", "Cl -0.77 -2.94 0.74"], "nearest_atoms_of_the_slab": ["O 0.00 0.00 0.00", "Ru -2.34 -1.08 -1.82", "Ru -0.92 -3.34 -1.77", "Ru 0.50 -1.04 -1.80", "Ru -0.90 1.26 -1.74", "O 1.80 -4.95 -0.62", "Ru 1.79 -3.30 -1.74", "Ru -3.59 1.25 -1.82", "O -3.61 -4.96 -0.61", "Ru -3.64 -3.33 -1.75"]}}, "as_the_other_functionals_relaxed_it": {"rev-vdW-DF2": {"lattice_longer_by_percent": 0.5, "bond_from_its_Si_to_Ru_ang": 2.33}, "vdW-DF2": {"lattice_longer_by_percent": 3.6, "bond_from_its_Si_to_Ru_ang": 2.4}}, "orbital_levels_from_the_vacuum_eV": {"about": "An empty level within 1.2 eV of the vacuum is left out.", "r²SCAN+rVV10": {"free_adsorbate": {"highest_filled": -6.88, "lowest_empty": -3.58}}}, "runs_below": "They are those on the slab with its adsorbate, and any that ran out of memory. The references' had like inputs, and are left out with their warnings. The first steps were stopped after six on purpose, which the DFT code can call a failure.", "run_times": ["relaxations with a learned potential, and not DFT (71 atoms): 23 s on one shared H100.", "search for poses with the learned potential PET-MAD-S 1.6.0 and D3 (71 atoms): 387 s on 16 vCPUs (Intel Xeon).", "r²SCAN+rVV10 first steps from several poses in the DFT code, 3 runs (71 atoms): 1,011 to 1,890 s each on 8 vCPUs (Intel Xeon).", "r²SCAN+rVV10 forces at displaced structures, for vibrations, in the DFT code (71 atoms): 9,012 s on 8 vCPUs (Intel Xeon).", "r²SCAN+rVV10 single point, 3 runs (71 atoms): 327 to 1,029 s each on 8 vCPUs (AMD EPYC, Intel Xeon).", "rev-vdW-DF2 relaxation (71 atoms): 301 s on 8 vCPUs (Intel Xeon).", "rev-vdW-DF2 single point (71 atoms): 215 s on 8 vCPUs (Intel Xeon).", "vdW-DF2 relaxation (71 atoms): 184 s on 8 vCPUs (AMD EPYC).", "vdW-DF2 single point (71 atoms): 85 s on 8 vCPUs (AMD EPYC)."]}